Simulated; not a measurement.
{"formula": "Nd3S2Cl5", "space_group": "P2_1/c", "property": "effective masses", "method": {"name": "r²SCAN+rVV10 without spin–orbit coupling or phonons, as the bare bands' conductivity masses, averaged over each edge's carriers at 300 K", "program": "Our DFT code and BoltzTraP2 26.3.1"}, "notes": ["A carrier's mass is the harmonic mean over directions.", "The distance to the next band is the least at one k-point, among the states within 0.1 eV of the edge.", "Real 4f levels, which are left out, can lie within the gap, and then take the place of a band edge.", "Coordinates of k are in the reciprocal axes of the conventional cell.", "The remaining notes are on the crystal's structure and ground state.", "Nd is calculated as trivalent, with its 4f electrons held in the core, so their moment and levels are left out. Its PAW file is pslibrary's, regenerated with an added f projector that was set by agreement with VASP.", "The gap in r²SCAN+rVV10 is usually too narrow, but the 4f levels that are left out, above all Pr's and Tb's, can really lie inside a wide gap, and make the real one narrower still."], "caution": "Some of these results are doubtful; see the notes after them.", "values": {"electron_mass_mₑ": 2.8, "electron_masses_by_direction_mₑ": {"along b": 1.6, "along c": 2.5, "normal to the bc plane": 15}, "electron_density_of_states_mass_mₑ": 3.7, "effective_density_of_conduction_states_at_300_K_per_cm3": 1.8e+20, "conduction_bottom_at": "near k = (0, 0.43, 0)", "distance_to_the_next_conduction_band_eV": 0.0, "hole_mass_mₑ": 7.7, "hole_masses_by_direction_mₑ": {"at 2° from c": 5.3, "along b": 7.0, "at 2° from the normal to the bc plane": 17}, "hole_density_of_states_mass_mₑ": 9.1, "effective_density_of_valence_states_at_300_K_per_cm3": 6.9e+20, "valence_top_at": "near k = (0, 0.43, 0)", "distance_to_the_next_valence_band_eV": 0.0}, "structure": {"cell": {"a": 21.81, "b": 6.549, "c": 7.064, "beta": 97.77}, "sites": [["Nd", "4e", 0.0957, 0.0448, 0.2077], ["Nd", "4e", 0.2492, 0.0437, 0.8611], ["Nd", "4e", 0.4006, 0.044, 0.3376], ["S", "4e", 0.1679, 0.1857, 0.5367], ["S", "4e", 0.3264, 0.1858, 0.6001], ["Cl", "4e", 0.0109, 0.2318, 0.9001], ["Cl", "4e", 0.1264, 0.6679, 0.3839], ["Cl", "4e", 0.2552, 0.6357, 0.7297], ["Cl", "4e", 0.3816, 0.6498, 0.4783], ["Cl", "4e", 0.4819, 0.1773, 0.6626]], "relaxed_in": "r²SCAN+rVV10", "starting_structure": "a calculated one from the Materials Project"}, "ground_state": {"method": "r²SCAN+rVV10", "program": "our DFT code", "energy_above_hull_meV_per_atom": 0, "magnetic_order_without_4f_moments": "none"}, "notes_on_the_results": {"on_the_method": {"known_error": "We have no test on bands as narrow as its holes', whose masses depend strongly on the functional, and whose real carriers often hop as small polarons."}}, "run_times": {"this_property": ["Our DFT code, r²SCAN+rVV10 single point with band energies, 7 runs (40 atoms, 12 k-points): from 11 s (bands at 2 k-points) to 2.1 min (bands at 320 k-points) on 16 vCPUs, summing to 7.4 min.", "BoltzTraP2, band interpolation and Boltzmann transport (40 atoms, 18 bands, 440 irreducible k-points): 9 s on 4 vCPUs (AMD EPYC).", "Together these used 2.0 vCPU-hours."]}}